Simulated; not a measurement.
{"material": "amorphous B₀.₆Hf₀.₄O₁.₄₆N₀.₁₆ on Si", "family": "amorphous insulators on silicon, germanium and other cubic channels", "design": {"channel": "Si", "host": "B", "guest": "Hf", "share": 0.4, "nitrogen": 0.1}, "what": "one cell of amorphous B₀.₆Hf₀.₄O₁.₄₆N₀.₁₆", "formula": "Hf18B27N7O66", "method": "Quenched from the melt with the learned potential PET-MAD, which also gave the vibrations, and relaxed with its cell in r²SCAN (our DFT code). The gap with vibrations is from one snapshot, so its difference from the gap at rest is noisy. A gap is at Γ. It passes over one filled level for every 20 anions, and up to as many empty ones that are spread over fewer than ten atoms. The optical permittivity is from r²SCAN in VASP.", "check_against_measurements": {"summary": "This method failed its check, against internal photoemission from one group on 12 channels and photoemission from seven groups on silicon. Between channels, a change in the insulator's conduction edge over the channel's valence edge was 0.68 eV off (root mean square), where 0.5 was allowed and predicting no change gives 0.70. A change of insulator was 0.69 eV off for electrons, against 0.64, and 0.87 for holes, against 0.92. Without silica, both were about twice as far off as predicting no change. Against internal photoemission, the conduction edges of insulators other than silica lay 0.5 eV too low on silicon, on average, and 0.5 eV too high on germanium. Barriers for holes were 0.7 eV too high on average, and Al₂O₃'s and HfO₂'s on silicon 0.9 to 2.3 eV too high. Nine of the alloy channels weren't compared, SiGe among them. The channel's gap, which the barrier for electrons subtracts, is unchecked, as are the density, the permittivity and the bonds.", "properties": {}}, "caveats": ["By our own rule, a cell is partly crystallised if its cations' strongest Bragg peak is over half a perfect crystal's. Glassy ones have 0.15 to 0.4 of it, and some lie between.", "The hybrid's gaps of these glasses can miss those of real films by about 2 eV either way. Silica's is 9.9 eV against a measured 8.9 (Afanas'ev and Stesmans, 2000)."], "quench_ps": 14.1, "partly_crystallised": false, "density_g_cm3": 4.726, "optical_permittivity_zz": 2.947, "gap_ev": {"r2scan": 4.783, "hse06": 5.371, "dielectric_dependent_pbe0": 6.975, "dielectric_dependent_pbe0_with_vibrations": 7.076}, "cations": {"B": {"anions_around": 3.0, "median_bond_angstrom": 1.379}, "Hf": {"anions_around": 6.167, "median_bond_angstrom": 2.12}}, "largest_force_left_ev_angstrom": 0.049, "structure_from_learned_potential": {"lattice_angstrom": [[11.841, 0.0, 0.0], [0.0, 11.841, 0.0], [0.0, 0.0, 11.841]], "sites_fractional": [["O", 0.57, 0.5854, 0.5468], ["O", 0.9112, 0.8589, 0.1039], ["O", 0.7451, 0.3146, 0.6776], ["O", 0.0163, 0.5255, 0.5155], ["B", 0.6378, 0.9009, 0.5015], ["B", 0.2054, 0.1956, 0.4064], ["B", 0.7844, 0.2142, 0.712], ["B", 0.2163, 0.0094, 0.9406], ["O", 0.5691, 0.0841, 0.1217], ["O", 0.9221, 0.0161, 0.3077], ["O", 0.1322, 0.5095, 0.3603], ["B", 0.2301, 0.6793, 0.9385], ["Hf", 0.4979, 0.4987, 0.416], ["O", 0.6991, 0.7, 0.3241], ["B", 0.9041, 0.4943, 0.2045], ["Hf", 0.9001, 0.9223, 0.4714], ["B", 0.6675, 0.0408, 0.0825], ["O", 0.8574, 0.0577, 0.9367], ["O", 0.7389, 0.7565, 0.9326], ["B", 0.5557, 0.1782, 0.19], ["O", 0.6744, 0.9458, 0.0185], ["B", 0.8533, 0.1107, 0.0413], ["O", 0.0781, 0.902, 0.4024], ["B", 0.7293, 0.047, 0.6213], ["O", 0.0369, 0.0497, 0.5206], ["O", 0.4287, 0.8179, 0.7512], ["B", 0.1109, 0.5644, 0.4594], ["Hf", 0.7162, 0.6232, 0.8184], ["O", 0.245, 0.3843, 0.8586], ["O", 0.4605, 0.5452, 0.071], ["O", 0.3317, 0.3147, 0.5828], ["O", 0.8806, 0.7918, 0.3335], ["O", 0.9953, 0.5377, 0.1574], ["B", 0.7343, 0.4793, 0.0653], ["O", 0.2917, 0.0086, 0.0305], ["O", 0.6515, 0.732, 0.7198], ["O", 0.8339, 0.0411, 0.5745], ["O", 0.4469, 0.3565, 0.7425], ["O", 0.9305, 0.3072, 0.5278], ["B", 0.2175, 0.3012, 0.5939], ["Hf", 0.9445, 0.6385, 0.6309], ["Hf", 0.6798, 0.445, 0.596], ["O", 0.4404, 0.3618, 0.332], ["Hf", 0.5135, 0.7341, 0.6281], ["N", 0.1465, 0.3003, 0.6905], ["O", 0.2059, 0.2083, 0.1265], ["O", 0.1744, 0.6446, 0.5105], ["O", 0.6046, 0.4868, 0.7553], ["Hf", 0.5788, 0.7921, 0.0036], ["N", 0.8006, 0.4492, 0.1514], ["Hf", 0.8459, 0.8811, 0.9624], ["B", 0.5128, 0.4319, 0.7981], ["Hf", 0.0126, 0.8602, 0.2384], ["O", 0.9711, 0.8369, 0.8611], ["O", 0.0709, 0.7015, 0.7403], ["O", 0.3313, 0.5828, 0.2134], ["O", 0.1105, 0.042, 0.9607], ["O", 0.2129, 0.4106, 0.1138], ["Hf", 0.7569, 0.3468, 0.2928], ["B", 0.2895, 0.6288, 0.5276], ["O", 0.3688, 0.9438, 0.1942], ["Hf", 0.1595, 0.5816, 0.1971], ["O", 0.5182, 0.3729, 0.5572], ["B", 0.4015, 0.2631, 0.3042], ["O", 0.1206, 0.7365, 0.2244], ["O", 0.8947, 0.2513, 0.3153], ["O", 0.2979, 0.6195, 0.8632], ["O", 0.106, 0.9971, 0.1797], ["O", 0.35, 0.5582, 0.4635], ["Hf", 0.0038, 0.1377, 0.2353], ["O", 0.1957, 0.6097, 0.0258], ["N", 0.6684, 0.5099, 0.983], ["N", 0.1526, 0.096, 0.359], ["B", 0.4411, 0.5757, 0.1861], ["B", 0.6135, 0.6779, 0.25], ["O", 0.548, 0.6495, 0.9154], ["O", 0.2075, 0.7866, 0.9161], ["B", 0.7644, 0.7906, 0.3574], ["O", 0.8961, 0.4699, 0.3205], ["O", 0.6371, 0.2478, 0.2275], ["N", 0.1553, 0.2653, 0.4902], ["O", 0.7137, 0.1216, 0.7098], ["O", 0.4775, 0.4567, 0.9067], ["B", 0.3688, 0.9305, 0.0803], ["B", 0.0965, 0.0125, 0.4289], ["Hf", 0.0066, 0.1423, 0.8823], ["B", 0.1584, 0.326, 0.8088], ["B", 0.1714, 0.9932, 0.7416], ["B", 0.4325, 0.3471, 0.6277], ["O", 0.3352, 0.6864, 0.6165], ["O", 0.7641, 0.1004, 0.11], ["O", 0.443, 0.1912, 0.2197], ["Hf", 0.2579, 0.0703, 0.2093], ["B", 0.9853, 0.7356, 0.8113], ["O", 0.6076, 0.7422, 0.1527], ["O", 0.8985, 0.2006, 0.7458], ["B", 0.5454, 0.5428, 0.9747], ["O", 0.1865, 0.9105, 0.6666], ["N", 0.5324, 0.5897, 0.2672], ["O", 0.7946, 0.5568, 0.6533], ["O", 0.2509, 0.9886, 0.8314], ["O", 0.895, 0.6576, 0.8051], ["B", 0.1714, 0.3129, 0.16], ["Hf", 0.3067, 0.4807, 0.9719], ["O", 0.4292, 0.8608, 0.0165], ["O", 0.0867, 0.0745, 0.7426], ["O", 0.9156, 0.7822, 0.5677], ["Hf", 0.0184, 0.196, 0.6115], ["O", 0.6809, 0.4199, 0.4224], ["O", 0.9471, 0.1703, 0.0698], ["Hf", 0.2702, 0.788, 0.7537], ["Hf", 0.0131, 0.3709, 0.3995], ["O", 0.542, 0.8357, 0.5038], ["O", 0.3064, 0.2069, 0.3457], ["O", 0.0766, 0.289, 0.8832], ["O", 0.6399, 0.9845, 0.5852], ["O", 0.0904, 0.3094, 0.2472], ["N", 0.7319, 0.8815, 0.4293]]}, "structure_after_r2scan": {"lattice_angstrom": [[11.56, 0.086, 0.012], [0.086, 11.794, 0.155], [0.012, 0.155, 12.009]], "sites_fractional": [["O", 0.5743, 0.5872, 0.5389], ["O", 0.9176, 0.8546, 0.1042], ["O", 0.7365, 0.3167, 0.6901], ["O", 0.0078, 0.5157, 0.5141], ["B", 0.635, 0.9024, 0.4987], ["B", 0.2044, 0.1958, 0.4095], ["B", 0.7762, 0.2119, 0.7138], ["B", 0.2277, 0.0261, 0.9457], ["O", 0.5629, 0.0892, 0.111], ["O", 0.9244, 0.0175, 0.3085], ["O", 0.1308, 0.5088, 0.3629], ["B", 0.2333, 0.6866, 0.9437], ["Hf", 0.4989, 0.5001, 0.4133], ["O", 0.6999, 0.7037, 0.3214], ["B", 0.9029, 0.4979, 0.203], ["Hf", 0.9032, 0.92, 0.4725], ["B", 0.6628, 0.0364, 0.0796], ["O", 0.8568, 0.055, 0.9413], ["O", 0.7417, 0.7541, 0.9273], ["B", 0.5532, 0.1813, 0.1802], ["O", 0.6693, 0.9429, 0.0161], ["B", 0.8521, 0.1041, 0.0453], ["O", 0.0829, 0.9005, 0.4043], ["B", 0.7254, 0.0474, 0.6164], ["O", 0.0427, 0.044, 0.5248], ["O", 0.4296, 0.8105, 0.7487], ["B", 0.105, 0.5572, 0.4607], ["Hf", 0.7193, 0.6211, 0.8153], ["O", 0.2329, 0.3959, 0.8533], ["O", 0.4634, 0.5362, 0.0683], ["O", 0.3275, 0.318, 0.5819], ["O", 0.8847, 0.7929, 0.3363], ["O", 0.9967, 0.5442, 0.1592], ["B", 0.7388, 0.4764, 0.0572], ["O", 0.3031, 0.022, 0.0367], ["O", 0.6551, 0.7314, 0.7143], ["O", 0.8347, 0.04, 0.5744], ["O", 0.4413, 0.3585, 0.7414], ["O", 0.9184, 0.2999, 0.5273], ["B", 0.2109, 0.3039, 0.5935], ["Hf", 0.954, 0.6337, 0.6332], ["Hf", 0.6832, 0.446, 0.5945], ["O", 0.4478, 0.3597, 0.3333], ["Hf", 0.5143, 0.7308, 0.6242], ["N", 0.1362, 0.3081, 0.687], ["O", 0.1911, 0.2066, 0.1334], ["O", 0.1643, 0.635, 0.5195], ["O", 0.5975, 0.4935, 0.7481], ["Hf", 0.5781, 0.7872, 0.9986], ["N", 0.8025, 0.4507, 0.147], ["Hf", 0.8475, 0.8776, 0.9652], ["B", 0.5083, 0.4343, 0.7938], ["Hf", 0.0174, 0.8615, 0.2402], ["O", 0.971, 0.8336, 0.8604], ["O", 0.0799, 0.7032, 0.7416], ["O", 0.3391, 0.5682, 0.2175], ["O", 0.1158, 0.0491, 0.9649], ["O", 0.2112, 0.4089, 0.1124], ["Hf", 0.7504, 0.3496, 0.2887], ["B", 0.2848, 0.6263, 0.5297], ["O", 0.3722, 0.9407, 0.1985], ["Hf", 0.1641, 0.5816, 0.2011], ["O", 0.517, 0.3774, 0.5594], ["B", 0.4033, 0.2646, 0.3048], ["O", 0.13, 0.7362, 0.2331], ["O", 0.8887, 0.2514, 0.3149], ["O", 0.2953, 0.6221, 0.8659], ["O", 0.1115, 0.9981, 0.1834], ["O", 0.3477, 0.5641, 0.4602], ["Hf", 0.0054, 0.1405, 0.2337], ["O", 0.203, 0.6171, 0.0329], ["N", 0.6721, 0.5008, 0.9723], ["N", 0.1548, 0.0965, 0.3616], ["B", 0.4498, 0.5641, 0.1826], ["B", 0.6216, 0.6725, 0.2433], ["O", 0.5464, 0.6468, 0.9131], ["O", 0.2117, 0.7944, 0.917], ["B", 0.7652, 0.7918, 0.3574], ["O", 0.8901, 0.4721, 0.3174], ["O", 0.6364, 0.2503, 0.2141], ["N", 0.1506, 0.2625, 0.4924], ["O", 0.7037, 0.1214, 0.7009], ["O", 0.4753, 0.4541, 0.903], ["B", 0.3725, 0.933, 0.0856], ["B", 0.1001, 0.0109, 0.431], ["Hf", 0.0043, 0.1457, 0.8847], ["B", 0.1476, 0.3346, 0.8032], ["B", 0.1841, 0.0061, 0.7542], ["B", 0.4288, 0.3501, 0.6281], ["O", 0.3315, 0.6812, 0.6169], ["O", 0.7635, 0.0856, 0.1154], ["O", 0.4389, 0.1949, 0.2163], ["Hf", 0.2648, 0.0725, 0.2154], ["B", 0.989, 0.7346, 0.8103], ["O", 0.6166, 0.7329, 0.1433], ["O", 0.8918, 0.1929, 0.7467], ["B", 0.5465, 0.5373, 0.9697], ["O", 0.1973, 0.9204, 0.6845], ["N", 0.5443, 0.5799, 0.2603], ["O", 0.8006, 0.5537, 0.6558], ["O", 0.2667, 0.0152, 0.839], ["O", 0.9017, 0.6531, 0.8034], ["B", 0.1649, 0.315, 0.1629], ["Hf", 0.3028, 0.4798, 0.9691], ["O", 0.4263, 0.8572, 0.0232], ["O", 0.0906, 0.082, 0.749], ["O", 0.9195, 0.7771, 0.5689], ["Hf", 0.0125, 0.1895, 0.6123], ["O", 0.6804, 0.4173, 0.4234], ["O", 0.9429, 0.1701, 0.0709], ["Hf", 0.2679, 0.7797, 0.7533], ["Hf", 0.0048, 0.369, 0.4019], ["O", 0.5372, 0.8373, 0.5022], ["O", 0.3088, 0.2091, 0.3506], ["O", 0.065, 0.2962, 0.8782], ["O", 0.635, 0.9867, 0.5782], ["O", 0.0856, 0.3157, 0.2511], ["N", 0.7316, 0.882, 0.4285]]}, "run_times": ["r²SCAN and HSE06 on the channel's crystal in our DFT code (8 atoms): 26 s on 16 vCPUs (Intel Xeon).", "melt, quench and vibrations of the glass with PET-MAD, 6 runs (118 atoms): 1,374 to 3,660 s each on 4 vCPUs (AMD EPYC, Intel Xeon).", "r²SCAN relaxation of the glass in our DFT code, 6 runs (118 atoms): 161 to 790 s each on 16 vCPUs (AMD EPYC, Intel Xeon).", "levels of the glass in our DFT code, once with HSE06 and twice with dielectric-dependent PBE0, 6 runs (118 atoms): 433 to 765 s each on 16 vCPUs (AMD EPYC, Intel Xeon).", "melt and quench of the insulator on the channel with PET-MAD, 10 runs (234 atoms): 495 to 1,860 s each on 16 vCPUs (AMD EPYC, Intel Xeon).", "r²SCAN relaxation of the stack in our DFT code, 10 runs (234 atoms): 176 to 423 s each on 16 vCPUs (AMD EPYC, Intel Xeon)."]}